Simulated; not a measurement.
{"property": "formation energy and charge levels of a defect in a 2D semiconductor or insulator", "host": "monolayer WSe₂ (2H) under 2% biaxial tension", "formula": "WSe2", "defect": "vanadium (V) on a site of W", "symbol": "V_W", "series": ["Atoms on a site of W, in monolayer WSe₂ under 2% biaxial tension, with what is put in changing", "V_W in monolayer WSe₂, with the biaxial strain changing"], "method": "Plane-wave PAW DFT in our DFT code, on a free-standing monolayer that repeats only in its plane, with no symmetry and no vibrations. r²SCAN+rVV10 made 66 rough relaxations in a cell of 48 sites at one k-point, from different sites, remade bonds, random moves and net spins, and from the lowest neutral shapes among 120 relaxations in the learned potential PET-MAD and in another. r²SCAN+rVV10 relaxed the lowest few at each charge in the main cell of 108 sites at Γ, and HSE06, which has no dispersion here, relaxed the lowest few of those, and each charge's shape at the next. r²SCAN+rVV10 also tried HSE06's lowest. rev-vdW-DF2 relaxed only r²SCAN+rVV10's lowest, or failing that HSE06's. Each of these three functionals has its own lattice, which is strained and held. Forces were brought under 0.025 eV/Å. The charges from −2 to +2 were tried. The screened hybrid is a single point on HSE06's structure. It is r²SCAN with a share of exact exchange that follows the sheet's calculated screening, from 6% at short range to 100% at long range. Spin–orbit coupling is only in the values that name it, which are single points with any moment along the normal. Each listed charge's lowest state in the main cell was tested by our DFT code's search for lower electronic states. A charged cell is corrected to a lone defect by our own form of the dielectric-slab correction (after Komsa and others, Phys. Rev. X 4, 031044), with r²SCAN+rVV10's static polarisabilities and the far atoms' potentials.", "lab_check_and_known_error": "This kind missed its lab check for levels, sites and ionisation energies, and passed it for the type of doping. The levels were measured by tunnelling in Mo and W dichalcogenides on substrates, while these sheets are free, and are themselves uncertain by 0.1 to 0.35 eV. With spin–orbit shifts added, HSE06's one-electron levels missed 21 measured depths by 0.30 eV on average (14% of the gap, against a mark of 10%), mostly by being shallower, and ordered 87% of clearly different pairs rightly. Its charge transition levels missed 12 by 0.29 eV (15%), the screened hybrid's by 0.27 (14%), and both ordered only 55% rightly. HSE06 had the measured type of doping in 24 of 26 cases, and the site, shape or spin in 10 of 14, some of them measured on thicker crystals, and two hosts' ionisation energies missed by 3% on average. Before doubtful measurements were set aside those were 25 of 29, 10 of 15 and, for three hosts, 6%. No formation energy was checked against a measurement. In r²SCAN+rVV10, and mostly in Mo and W dichalcogenides, a cell about twice as large moved formation energies and levels by 0.02 eV on average (under 1% of the mean energy or gap), though a shallow carrier's can move by 0.2. In that functional VASP repeated 49 formation energies to 0.02 eV on average (0.7% of their mean size), and 99 levels to under 0.01 eV (0.3% of the gap). In 59 cases from across this kind, a search with three times the starts found an HSE06 state that was over 0.1 eV lower (4% of a typical gap) at 10 of 195 charges, by up to 0.85 eV, though at none in a Mo or W dichalcogenide.", "definitions": "A defect counts as named while its guests stay near their sites and no other atom leaves its own by most of a bond. Other defects of the same atoms, such as swaps, weren't searched in full. Charge transition levels are thermodynamic, between the lowest shapes and spins found at each charge, and include the weakly screened energy of charging a sheet in vacuum. Of the band gaps, only the screened hybrid's and G₀W₀'s have that energy too, so a level just beyond another method's edge (a negative depth) can be inside a free sheet's gap. The screened hybrid's depths can be a few tenths of an eV too large, as its gap is mostly wider than G₀W₀'s and lacks spin–orbit coupling. A substrate or a dielectric would narrow the gap, and make donors and acceptors shallower. A carrier spreads over the cell if its mean weight on the outer half of the atoms is over 60% of that on all. A charge that is only such a carrier isn't counted, and a method that doesn't hold a charge has no value for its levels. A defect that is positive at mid-gap acts as a donor, and one that is negative as an acceptor, while a neutral one may still be a deep trap. There two charges are given where a level lies within 0.1 eV, and a neutral defect's spread carrier counts as given up. The screening length is 2π times the in-plane polarisability. One-electron levels are Kohn–Sham eigenvalues above that method's valence band, aligned by the far atoms with no charge correction. They're among the ten bands on either side of the last filled one, less those that spread over the cell. Without spin or spin–orbit coupling each holds two electrons. HSE06's solid reservoirs have r²SCAN+rVV10's cells, which are scaled to its own minimum unless they hold layers, chains or molecules. In a limit that is rich in one of the host's elements, the monolayer sets the other's, and no further compound is considered. A method in which the monolayer is unstable against its elements has no such limits. Heights count from the bent sheet, and nearest atoms are in Å from the defect's middle, with z along the normal. Moments are Hirshfeld's. A small v is a vacancy.", "notes": ["HSE06 suits metals poorly, so its formation energies that rest on metallic vanadium are less sure, though the levels don't rest on that. In HSE06, r²SCAN+rVV10 and rev-vdW-DF2 that metal has a cohesion of about 3.5, 4.9 and 5.6 eV an atom.", "At the charge +2, HSE06 didn't hold a further hole at the defect.", "At the charge -2, r²SCAN+rVV10 didn't hold a further electron at the defect."], "host_values": {"lattice_constants_Å": {"HSE06": [3.353], "r²SCAN+rVV10": [3.365], "rev-vdW-DF2": [3.37]}, "bonds_in_HSE06_Å": {"W–Se": [2.54]}, "band_gap_eV": {"HSE06": 1.79, "screened hybrid": 2.29, "r²SCAN+rVV10": 1.46, "rev-vdW-DF2": 1.37, "r²SCAN+rVV10 with spin–orbit coupling": 1.17}, "valence_band_from_the_vacuum_eV": {"HSE06": -5.56, "screened hybrid": -5.84, "r²SCAN+rVV10": -5.44, "rev-vdW-DF2": -5.41, "r²SCAN+rVV10 with spin–orbit coupling": -5.17}, "static_screening_length_in_r²SCAN+rVV10_Å": 45.5, "formation_energy_eV_per_formula_unit": {"HSE06": -1.91, "r²SCAN+rVV10": -1.59, "rev-vdW-DF2": -1.45}}, "formation_energy_when_neutral_eV": {"from non-magnetic bcc V and bcc W": {"HSE06": -0.29, "r²SCAN+rVV10": -0.35, "rev-vdW-DF2": -0.2}, "on the two limits": "They are lower bounds, since a guest's own compounds with the host's elements may form first, which can raise them by several eV.", "W-rich, with V from non-magnetic bcc V": {"HSE06": -0.29, "r²SCAN+rVV10": -0.35, "rev-vdW-DF2": -0.2}, "Se-rich, with V from non-magnetic bcc V": {"HSE06": -2.2, "r²SCAN+rVV10": -1.94, "rev-vdW-DF2": -1.65}}, "charge_with_the_Fermi_level_at_mid_gap": {"HSE06": "-1", "screened hybrid": "-1", "r²SCAN+rVV10": "-1", "rev-vdW-DF2": "-1"}, "charges_stable_within_the_gap": {"HSE06": [0, -1], "screened hybrid": [1, 0, -1]}, "charge_transition_levels": [{"transition": "(+1/0)", "caution": "Some of these results are doubtful; see the notes after them.", "from_the_vacuum_eV": {"HSE06": -5.65, "screened hybrid": -5.67, "r²SCAN+rVV10": -5.64}, "above_the_valence_band_eV": {"HSE06": -0.09, "screened hybrid": 0.17, "r²SCAN+rVV10": -0.2}, "below_the_conduction_band_eV": {"HSE06": 1.88, "screened hybrid": 2.12, "r²SCAN+rVV10": 1.65}, "notes_on_the_results": {"caution": ["The defect overlaps its images, so this value depends on the cell's size. In r²SCAN+rVV10 it moves by -0.14 eV from Γ to the zone's boundary."]}}, {"transition": "(0/-1)", "caution": "Some of these results are doubtful; see the notes after them.", "from_the_vacuum_eV": {"HSE06": -4.82, "screened hybrid": -4.89, "r²SCAN+rVV10": -4.88, "rev-vdW-DF2": -4.95, "r²SCAN+rVV10 with spin–orbit coupling": -4.78}, "above_the_valence_band_eV": {"HSE06": 0.74, "screened hybrid": 0.96, "r²SCAN+rVV10": 0.55, "rev-vdW-DF2": 0.46, "r²SCAN+rVV10 with spin–orbit coupling": 0.38}, "below_the_conduction_band_eV": {"HSE06": 1.05, "screened hybrid": 1.33, "r²SCAN+rVV10": 0.9, "rev-vdW-DF2": 0.91, "r²SCAN+rVV10 with spin–orbit coupling": 0.78}, "notes_on_the_results": {"caution": ["In r²SCAN+rVV10 with spin–orbit coupling a carrier spreads over the cell, unlike in HSE06."]}}], "agreement_of_the_methods": "HSE06, r²SCAN+rVV10 and rev-vdW-DF2 agree on the sign of the formation energy from the elements, and span 0.15 eV, or 43% of the largest. HSE06, screened hybrid, r²SCAN+rVV10 and rev-vdW-DF2 agree on its charge at mid-gap. From the vacuum, the 3 functionals' (+1/0) levels span 0.03 eV, or 2% of HSE06's gap. From the vacuum, the 4 functionals' (0/-1) levels span 0.13 eV, or 7% of HSE06's gap.", "states": [{"charge": 1, "method": "HSE06", "net_spin_μB": 2, "structure": "One V lies on a site of W, with 6 Se at 2.51 (×4) and 2.54 (×2) Å and 6 W at 3.35 (×2), 3.40 (×2) and 3.45 (×2) Å.", "largest_moments_μB": ["V 1.44", "W 0.16", "W 0.16", "W 0.16", "W 0.16", "W -0.11", "W -0.11"], "Bader_charges_e": ["V +1.31"], "one_electron_levels_in_the_gap_eV": {"HSE06": ["1.29: up, empty, 56% on W, 23% on Se, 21% on V", "1.63: up, empty, 54% on W, 24% on V, 22% on Se", "1.77: up, empty, 62% on W, 21% on Se, 16% on V", "0.42: down, empty, 62% on W, 29% on Se, 9% on V", "0.58: down, empty, 56% on W, 33% on Se, 11% on V"]}, "charge_correction_eV": 0.68, "nearest_atoms": ["V 0.00 0.00 0.00", "Se -0.02 1.93 -1.61", "Se 1.66 -0.99 1.61", "Se 1.66 -0.99 -1.61", "Se -0.02 1.93 1.61", "Se -1.72 -0.99 1.59", "Se -1.72 -0.99 -1.59", "W 3.35 0.00 0.00", "W 1.67 2.90 0.00", "W -1.69 2.95 0.00", "W 1.71 -2.94 0.00", "W -3.44 -0.05 0.00", "W -1.76 -2.96 0.00"], "next_states_found": [{"higher_by_eV": {"HSE06": 0.26}, "net_spin_μB": 0, "structure": "One V lies 0.11 Å sideways from a site of W, with 6 Se at 2.44 (×2) and 2.52 (×4) Å and 6 W at 3.24 (×2), 3.36 (×2) and 3.51 (×2) Å."}]}, {"charge": 0, "method": "HSE06", "net_spin_μB": 1, "structure": "One V lies on a site of W, with 6 Se at 2.49 (×2) and 2.53 (×4) Å and 6 W at 3.34 (×2), 3.38 (×2) and 3.43 (×2) Å.", "largest_moments_μB": ["V 1.22", "W 0.19", "W 0.19", "W -0.16", "W -0.16", "W -0.08", "W -0.08"], "Bader_charges_e": ["V +1.31"], "one_electron_levels_in_the_gap_eV": {"HSE06": ["1.49: up, empty, 59% on W, 21% on Se, 20% on V", "0.09: down, filled, 64% on W, 29% on Se, 7% on V", "0.64: down, empty, 57% on W, 32% on Se, 11% on V"], "r²SCAN+rVV10 with spin–orbit coupling": ["0.01: filled"]}, "nearest_atoms": ["V 0.00 0.00 0.00", "Se 1.64 -0.95 1.62", "Se 1.64 -0.95 -1.61", "Se -0.03 1.96 -1.60", "Se -1.71 -0.96 -1.60", "Se -0.03 1.96 1.60", "Se -1.71 -0.96 1.60", "W 1.65 -2.90 0.00", "W 3.34 0.02 0.00", "W 1.66 2.95 0.00", "W -1.72 -2.91 0.00", "W -1.69 2.98 0.00", "W -3.43 -0.02 0.00"]}, {"charge": -1, "method": "HSE06", "net_spin_μB": 0, "structure": "One V lies on a site of W, with 6 Se at 2.48 Å and 6 W at 3.36 Å.", "Bader_charges_e": ["V +1.31"], "one_electron_levels_in_the_gap_eV": {"HSE06": ["0.05: filled, 48% on W, 33% on Se, 19% on V"], "r²SCAN+rVV10 with spin–orbit coupling": []}, "charge_correction_eV": 0.73, "nearest_atoms": ["V 0.00 0.00 0.00", "Se -1.64 -0.95 1.60", "Se 0.00 1.89 1.60", "Se 0.00 1.89 -1.61", "Se 1.64 -0.95 -1.60", "Se -1.64 -0.95 -1.61", "Se 1.64 -0.95 1.61", "W 1.68 2.91 0.00", "W -1.68 2.91 0.00", "W 1.68 -2.91 0.00", "W -3.36 0.00 -0.01", "W -1.68 -2.91 0.00", "W 3.36 0.00 0.00"]}], "run_times": ["r²SCAN+rVV10 single point in our DFT code (48 atoms): 22 s on 4 vCPUs (AMD EPYC).", "r²SCAN+rVV10 rough relaxations of the search, up to eight in turn, in our DFT code, 17 runs (48 atoms): 60 to 1,818 s each on 4 vCPUs (AMD EPYC, Intel Xeon).", "relaxations with a learned potential, and not DFT (48 atoms): 7 s on one shared H100.", "relaxations with the learned potential PET-MAD, and not DFT (48 atoms): 92 s on 16 vCPUs (AMD EPYC).", "r²SCAN+rVV10 single point in our DFT code, 5 runs (108 atoms): 34 to 157 s each on 16 vCPUs (AMD EPYC, Intel Xeon).", "r²SCAN+rVV10 relaxation in our DFT code, 7 runs (108 atoms): 56 to 311 s each on 16 vCPUs (AMD EPYC, Intel Xeon).", "HSE06 single point in our DFT code (108 atoms): 14 s on one H200.", "HSE06 relaxation in our DFT code, 5 runs (108 atoms): 13 to 28 s each on one H100.", "HSE06 search for a lower electronic state in our DFT code, 4 runs (108 atoms): 53 to 163 s each on one H100.", "r²SCAN+rVV10 search for a lower electronic state in our DFT code, 4 runs (108 atoms): 487 to 1,031 s each on 16 vCPUs (AMD EPYC 9755, Intel Xeon).", "screened hybrid single point in our DFT code (108 atoms): 32 s on one H200.", "screened hybrid single point with a search for a lower electronic state in our DFT code, 3 runs (108 atoms): 50 to 121 s each on one H100.", "rev-vdW-DF2 single point in our DFT code (108 atoms): 33 s on 16 vCPUs (AMD EPYC).", "rev-vdW-DF2 relaxation with a search for a lower electronic state in our DFT code, 3 runs (108 atoms): 93 to 352 s each on 16 vCPUs (AMD EPYC, AMD EPYC 9755, Intel Xeon).", "r²SCAN+rVV10 spin–orbit single point in our DFT code (108 atoms): 16 s on one H200.", "r²SCAN+rVV10 spin–orbit single point with a search for a lower electronic state in our DFT code, 3 runs (108 atoms): 22 to 79 s each on one H100."]}